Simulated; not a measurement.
{"material": "amorphous Hf₀.₈Y₀.₂O₁.₉ on GaN", "family": "amorphous insulators on GaN and silicon carbide", "design": {"channel": "GaN", "host": "Hf", "guest": "Y", "share": 0.2, "nitrogen": 0}, "what": "one cell of amorphous Hf₀.₈Y₀.₂O₁.₉", "formula": "Hf24Y6O57", "method": "Quenched from the melt with the learned potential PET-MAD, which also gave the vibrations, and relaxed with its cell in r²SCAN (our DFT code). The gap with vibrations is from one snapshot, so its difference from the gap at rest is noisy. A gap is at Γ. It passes over one filled level for every 20 anions, and up to as many empty ones that are spread over fewer than ten atoms. The optical permittivity is from r²SCAN in VASP.", "check_against_measurements": {"summary": "Barriers for holes were compared with 18 photoemission values from three groups, mostly of simple oxides on GaN. A change of insulator within one group's values was 0.63 eV off, against 1.03 eV for predicting no change, but among the metal oxides alone it was hardly better than predicting no change. Barriers for electrons failed the same check (1.6 eV off, no better than no change), and oxynitrides, the interface's own dipole and the other properties are unchecked.", "properties": {"barrier for holes": {"bar": "missed, with an error in a change of 0.63 eV, where 0.5 was allowed and predicting no change gives 1.03", "least_change_taken_as_resolved": "0.65 eV"}}, "failed": {"barrier for electrons": "an error in a change of 1.63 eV, against a bar of 0.50 and 1.60 for predicting no change"}}, "known_limit": "Against 12 measured cases on GaN and SiC, ten of this method's conduction edges were within about 0.8 eV, as often high as low. MgO's was about 3 eV too low, and that of an oxide of Al and Ti 1.5 eV too high. So a change in the barrier for electrons between insulators was no better than predicting none.", "caveats": ["By our own rule, a cell is partly crystallised if its cations' strongest Bragg peak is over half a perfect crystal's. Glassy ones have 0.15 to 0.4 of it, and some lie between.", "The hybrid's gaps of these glasses can miss those of real films by about 2 eV either way. Silica's is 9.9 eV against a measured 8.9 (Afanas'ev and Stesmans, 2000), and MgO's barriers on GaN are 2.3 eV for holes and 0.1 for electrons, against a measured 1.2 and 2.8 (Supardan and colleagues, 2019)."], "quench_ps": 13.8, "partly_crystallised": true, "density_g_cm3": 7.995, "optical_permittivity_zz": 3.971, "gap_ev": {"r2scan": 4.465, "hse06": 5.541, "dielectric_dependent_pbe0": 6.314, "dielectric_dependent_pbe0_with_vibrations": 6.134}, "cations": {"Hf": {"anions_around": 6.5, "median_bond_angstrom": 2.121}, "Y": {"anions_around": 7.0, "median_bond_angstrom": 2.359}}, "largest_force_left_ev_angstrom": 0.023, "structure_from_learned_potential": {"lattice_angstrom": [[10.636, 0.0, 0.0], [0.0, 10.636, 0.0], [0.0, 0.0, 10.636]], "sites_fractional": [["Hf", 0.5093, 0.167, 0.7925], ["O", 0.4412, 0.6557, 0.3405], ["O", 0.3438, 0.0669, 0.0848], ["Hf", 0.5556, 0.8284, 0.3255], ["O", 0.5084, 0.2279, 0.0131], ["O", 0.4073, 0.5951, 0.755], ["O", 0.2221, 0.7069, 0.9199], ["O", 0.6083, 0.9058, 0.1616], ["Hf", 0.2728, 0.0506, 0.2659], ["O", 0.8951, 0.4808, 0.1207], ["O", 0.9991, 0.7159, 0.3829], ["Y", 0.2533, 0.7383, 0.3962], ["Hf", 0.984, 0.8778, 0.2674], ["O", 0.644, 0.4474, 0.0963], ["Y", 0.5404, 0.1778, 0.4498], ["O", 0.899, 0.2464, 0.0282], ["O", 0.6292, 0.742, 0.4846], ["Hf", 0.9931, 0.4129, 0.9543], ["Hf", 0.7539, 0.0399, 0.2575], ["O", 0.8981, 0.5098, 0.3673], ["Hf", 0.2782, 0.3321, 0.3674], ["Hf", 0.2577, 0.7111, 0.7196], ["O", 0.8938, 0.9814, 0.1234], ["O", 0.1284, 0.264, 0.9491], ["O", 0.1279, 0.9614, 0.1692], ["Hf", 0.7895, 0.6715, 0.4105], ["O", 0.1542, 0.4791, 0.3584], ["O", 0.1208, 0.4865, 0.0772], ["O", 0.8522, 0.8508, 0.8207], ["Hf", 0.5135, 0.5354, 0.8944], ["O", 0.8627, 0.7, 0.5957], ["O", 0.1109, 0.8368, 0.7343], ["Hf", 0.728, 0.3771, 0.721], ["O", 0.3326, 0.2105, 0.8432], ["O", 0.5325, 0.0008, 0.8735], ["Y", 0.8899, 0.052, 0.7816], ["O", 0.6511, 0.5574, 0.7099], ["Hf", 0.0121, 0.8164, 0.5748], ["O", 0.1148, 0.9116, 0.435], ["O", 0.7238, 0.1905, 0.8155], ["O", 0.0731, 0.4279, 0.7747], ["Hf", 0.525, 0.0341, 0.0511], ["Hf", 0.7926, 0.3578, 0.4315], ["O", 0.8002, 0.8501, 0.3322], ["O", 0.9357, 0.7239, 0.138], ["Hf", 0.7991, 0.6773, 0.7819], ["O", 0.9658, 0.282, 0.4595], ["O", 0.3741, 0.8979, 0.3204], ["Hf", 0.2782, 0.5941, 0.0609], ["O", 0.6736, 0.6632, 0.234], ["O", 0.6125, 0.9997, 0.3871], ["O", 0.8572, 0.4438, 0.6093], ["O", 0.5651, 0.3636, 0.8334], ["O", 0.9217, 0.9801, 0.5897], ["O", 0.188, 0.6871, 0.2033], ["O", 0.3554, 0.4158, 0.1904], ["O", 0.0374, 0.0191, 0.9188], ["Y", 0.0514, 0.4661, 0.5496], ["Hf", 0.7028, 0.2871, 0.0019], ["O", 0.4644, 0.6166, 0.0741], ["O", 0.3437, 0.4448, 0.9474], ["Hf", 0.1827, 0.2766, 0.7468], ["Hf", 0.5206, 0.5092, 0.2503], ["O", 0.9334, 0.0598, 0.3367], ["O", 0.661, 0.5046, 0.4068], ["Hf", 0.0332, 0.1124, 0.4909], ["Hf", 0.7723, 0.6147, 0.0817], ["O", 0.8073, 0.4185, 0.8897], ["O", 0.4029, 0.1887, 0.2989], ["Hf", 0.0319, 0.5657, 0.2344], ["O", 0.7203, 0.2225, 0.3249], ["O", 0.3647, 0.7546, 0.5747], ["O", 0.2019, 0.1511, 0.418], ["O", 0.9322, 0.624, 0.8993], ["O", 0.6705, 0.6602, 0.9275], ["Y", 0.5067, 0.5911, 0.5523], ["O", 0.6923, 0.1231, 0.0967], ["O", 0.1774, 0.2172, 0.1799], ["O", 0.1429, 0.6516, 0.5829], ["Hf", 0.3137, 0.2732, 0.0407], ["Y", 0.0323, 0.8123, 0.9448], ["Hf", 0.0342, 0.1173, 0.0746], ["O", 0.4406, 0.4123, 0.4223], ["O", 0.2238, 0.3481, 0.5738], ["O", 0.4615, 0.1319, 0.6254], ["O", 0.6736, 0.2864, 0.5668], ["O", 0.0521, 0.1612, 0.6843]]}, "structure_after_r2scan": {"lattice_angstrom": [[10.776, -0.003, 0.068], [-0.003, 10.624, -0.191], [0.068, -0.191, 10.397]], "sites_fractional": [["Hf", 0.5109, 0.1674, 0.784], ["O", 0.4432, 0.6585, 0.346], ["O", 0.351, 0.0603, 0.0789], ["Hf", 0.5577, 0.8289, 0.3213], ["O", 0.5157, 0.2222, 0.0106], ["O", 0.4012, 0.6, 0.7583], ["O", 0.2104, 0.7081, 0.9264], ["O", 0.608, 0.8983, 0.1519], ["Hf", 0.2786, 0.0466, 0.2617], ["O", 0.8953, 0.4701, 0.1261], ["O", 0.9947, 0.7168, 0.3893], ["Y", 0.2584, 0.7455, 0.4031], ["Hf", 0.9888, 0.8711, 0.2676], ["O", 0.6407, 0.4455, 0.0962], ["Y", 0.5455, 0.1851, 0.4408], ["O", 0.9013, 0.2323, 0.0205], ["O", 0.6288, 0.7495, 0.486], ["Hf", 0.9943, 0.3994, 0.9587], ["Hf", 0.7604, 0.0338, 0.2489], ["O", 0.8994, 0.5112, 0.376], ["Hf", 0.2801, 0.3316, 0.3707], ["Hf", 0.2516, 0.7155, 0.7257], ["O", 0.9022, 0.9622, 0.1119], ["O", 0.1313, 0.2607, 0.9517], ["O", 0.1318, 0.957, 0.1665], ["Hf", 0.7867, 0.6746, 0.4098], ["O", 0.151, 0.4703, 0.3587], ["O", 0.1177, 0.4849, 0.0768], ["O", 0.8429, 0.8706, 0.8262], ["Hf", 0.5066, 0.5349, 0.8936], ["O", 0.8566, 0.7065, 0.6004], ["O", 0.1024, 0.8367, 0.7412], ["Hf", 0.7253, 0.3844, 0.7247], ["O", 0.3358, 0.2033, 0.8427], ["O", 0.5351, 0.9973, 0.857], ["Y", 0.8948, 0.0653, 0.7892], ["O", 0.6464, 0.5617, 0.7111], ["Hf", 0.0076, 0.8178, 0.5784], ["O", 0.1131, 0.9129, 0.4371], ["O", 0.721, 0.1962, 0.8166], ["O", 0.0747, 0.4291, 0.7816], ["Hf", 0.53, 0.026, 0.0401], ["Hf", 0.7963, 0.3586, 0.4306], ["O", 0.8058, 0.8531, 0.3321], ["O", 0.9382, 0.7132, 0.1431], ["Hf", 0.7797, 0.7006, 0.7858], ["O", 0.9657, 0.2806, 0.4593], ["O", 0.3778, 0.8984, 0.321], ["Hf", 0.2704, 0.5939, 0.0598], ["O", 0.6768, 0.6638, 0.2315], ["O", 0.6175, 0.0036, 0.379], ["O", 0.858, 0.445, 0.6154], ["O", 0.5543, 0.3649, 0.8201], ["O", 0.923, 0.9857, 0.591], ["O", 0.1857, 0.6847, 0.2133], ["O", 0.3571, 0.4114, 0.1903], ["O", 0.046, 0.0219, 0.9172], ["Y", 0.0505, 0.4654, 0.5561], ["Hf", 0.7064, 0.2792, 0.0073], ["O", 0.4546, 0.6147, 0.0781], ["O", 0.338, 0.4399, 0.9434], ["Hf", 0.1916, 0.2806, 0.7498], ["Hf", 0.5193, 0.509, 0.2495], ["O", 0.9404, 0.0626, 0.3233], ["O", 0.663, 0.5057, 0.4064], ["Hf", 0.0353, 0.1122, 0.4891], ["Hf", 0.7762, 0.6033, 0.0732], ["O", 0.8059, 0.4171, 0.9002], ["O", 0.4042, 0.1884, 0.2948], ["Hf", 0.0308, 0.5617, 0.2412], ["O", 0.7289, 0.2229, 0.3126], ["O", 0.3631, 0.7641, 0.5853], ["O", 0.203, 0.1501, 0.4169], ["O", 0.9055, 0.6396, 0.9011], ["O", 0.6587, 0.6617, 0.9349], ["Y", 0.5057, 0.5974, 0.5545], ["O", 0.6989, 0.1077, 0.0838], ["O", 0.1839, 0.2129, 0.1796], ["O", 0.1436, 0.6536, 0.5816], ["Hf", 0.3201, 0.2685, 0.0417], ["Y", 0.0187, 0.8202, 0.9517], ["Hf", 0.0393, 0.1134, 0.0808], ["O", 0.4432, 0.415, 0.4233], ["O", 0.2276, 0.3536, 0.5757], ["O", 0.4577, 0.1392, 0.6132], ["O", 0.6801, 0.2846, 0.5659], ["O", 0.0604, 0.1674, 0.6845]]}, "run_times": ["r²SCAN and HSE06 on the channel's crystal in our DFT code (4 atoms): 11 s on 16 vCPUs (Intel Xeon).", "melt, quench and vibrations of the glass with PET-MAD, 6 runs (87 atoms): 1,227 to 1,283 s each on 4 vCPUs (AMD EPYC).", "r²SCAN relaxation of the glass in our DFT code, 6 runs (87 atoms): 89 to 566 s each on 16 vCPUs (AMD EPYC, Intel Xeon).", "levels of the glass in our DFT code, once with HSE06 and twice with dielectric-dependent PBE0, 6 runs (87 atoms): 328 to 394 s each on 16 vCPUs (AMD EPYC).", "melt and quench of the insulator on the channel with PET-MAD, 10 runs (293 atoms): 897 to 1,518 s each on 16 vCPUs (AMD EPYC, Intel Xeon).", "r²SCAN relaxation of the stack in our DFT code, 10 runs (383 atoms): 543 to 1,703 s each on 16 vCPUs (Intel Xeon)."]}